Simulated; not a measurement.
{"formula": "Fe2CoPtN", "space_group": "P4/mmm", "property": "band gap", "method": {"name": "HSE06, without phonons or spin–orbit coupling", "program": "dft", "known_error": "In our tests HSE06 left no gap in two magnets that are measured to have one of about 1 eV or more."}, "notes": ["The calculation keeps the crystal's symmetry, so it could miss a gap that needs orbitals or charges to order, or atoms to pair.", "Spin–orbit coupling, which is left out, can open a gap in a partly filled 4d or 5d shell.", "The remaining notes are on the crystal's structure and ground state.", "r²SCAN can give a metal moments that are too large, or that the real one lacks, and can choose the wrong order."], "structure": {"cell": {"a": 3.873, "c": 3.755}, "sites": [["Fe", "2e", 0, 0.5, 0.5], ["Co", "1a", 0, 0, 0], ["Pt", "1c", 0.5, 0.5, 0], ["N", "1b", 0, 0, 0.5]], "relaxed_in": "r²SCAN", "starting_structure": "a calculated one from the Alexandria database"}, "values": {"band_gap_eV": 0.0}, "ground_state": {"method": "r²SCAN", "program": "dft", "energy_above_hull_meV_per_atom": 22, "band_gap_eV": 0.0, "band_gap_with_spin_orbit_eV": 0.0, "magnetic_order": "ferromagnetic"}, "notes_on_the_results": {"notes": ["Neither spin has a gap at the Fermi level in HSE06."]}, "run_times": {"this_property": ["HSE06 single point with band energies, 2 runs (5 atoms, 250 k-points, bands at 12 k-points, spin-polarised): 18 to 29 s each on 16 vCPUs (AMD EPYC).", "PBEsol+U single point, 2 runs (5 atoms, 54 k-points, spin-polarised): 5 to 6 s each on 4 vCPUs (AMD EPYC).", "PBEsol+U search for the lowest filling of the orbitals (5 atoms, 54 k-points, spin-polarised, light settings): 13 s on 4 vCPUs (AMD EPYC).", "Together these used 14 vCPU-minutes."]}}